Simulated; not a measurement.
{"what": "The least recoil energy that knocks O off a surface, as in sputtering and in the ion step of plasma atomic layer etching", "surface": "a rearranged form of bare β-Ga₂O₃(010)", "kick": "It's given to the O atom, along the outward normal.", "series": "Other records change the material, its ending, the modifier, its coverage, the kicked atoms or the angle.", "method": "Born–Oppenheimer molecular dynamics in plane-wave PAW DFT, with r²SCAN in VASP, a cutoff of 400 eV and no dipole correction. It has Γ alone, Gaussian smearing of 0.08 eV, whose free energy it follows, and the PAW files Ga_d and O.", "search": "The kicked atoms are given one common velocity, and the rest start still, at 0 K. Velocity Verlet moves them on VASP's forces, with no thermostat and a time step that keeps each move under about 0.1 Å. As bonds stretch, the electrons are solved again from spin-polarised starts, and a lower state is taken. A trial near the threshold then goes back to about where that state became the lower. The energy that it still gains is added to the outward motion of the kicked atoms and their ligands. A trial ends once the leading atom has turned back, or has come clear, with whatever it carries, by 2.5 Å more than the covalent radii's sum and at least 4 Å, or by 0.8 Å less once it's over the whole slab and pulled by under 0.2 eV/Å. One that does neither in 1.6 ps or 700 steps, or that nears the slab's next image, counts as not leaving. One that is clear counts as leaving if it has energy to spare. That is its kinetic energy along the normal, less the binding that remains and the numerical drift of the total energy, of which a hot molecule, or one with atoms that weren't kicked, is charged only its rise's share. The binding comes from the slab and the fragment calculated apart, each neutral and as it stands. Kicks are tried until one that takes it off and one that doesn't lie within 6%. That assumes that a stronger kick never does less, which can fail where the atom runs into others or can take them with it. Where that seemed likely, a weaker kick was tried too.", "limits": "This is one site and one direction, and counts only the first flight. What leaves is taken to be neutral, and the electrons stay in their lowest state that was found. Their total spin is free to change, which a real flight may be too quick for, and would then cost more. There are no vibrations, which would spread the threshold, and no spin–orbit coupling, which would lower it for a heavy open-shell atom. It isn't the ion energy at which sputtering begins, since an ion passes on only part of its energy, and that has to be turned outwards.", "check_against_measurements": "Three thresholds in r²SCAN were checked against electron-beam damage. A threshold's largest part is the energy to free an atom, which was checked by 24 elements' cohesive energies, without zero-point or spin–orbit terms. In r²SCAN those are a mean of 0.36 eV (6%) off, and the differences between elements 0.51 eV (25%), of which 94% have the right sign. The three thresholds meet the marks that were set beforehand, and those differences miss theirs, of 20%. Neither check has a surface of this sort, so it's unchecked.", "slab": "Ga₄₈O₇₂, over 137 Å². The slab was cut from the bulk crystal, with 6 planes, of which the lowest 2 are held. Its back is bare and relaxed. All that, and any count in its name, describes the surface as it was first made. A further search with nothing added, on learned potentials and then in DFT, found a rearranged form, which is the start here. Its energy against the first, in eV a cell, is -1.19 in r²SCAN+rVV10, -2.11 in RPBE and -1.30 in rev-vdW-DF2. Back bonds broken: 10 Ga–O. New ones: 14 Ga–O. A real surface needn't have this form. Its lattice is r²SCAN+rVV10's, from our DFT code. Its free atoms were relaxed in r²SCAN in VASP, to a largest force of 0.03 eV/Å.", "threshold_in_r²SCAN": {"eV": 8.06, "between_eV": [7.845, 8.276], "found": "as the middle of those two kicks, to within 2.7%", "the_O_leaves_just_above_it_as": "O", "ratio_to_the_frozen_removal_energy": 1.27}, "the_kicked_atoms": {"about": "In r²SCAN, before the kick. Bonds are judged by distance, up to 1.25 times the covalent radii's sum, but none is counted between a compound's cations, and only one for an H on a non-metal. Bader's charges scatter by about 0.1 e between like atoms.", "kicked_mass_Da": 16.0, "depth_of_the_O_under_the_highest_atom_Å": 0.0, "bonds_to_the_rest_Å": {"O–Ga": [1.83, 1.84]}, "Bader_charges_e": {"the_kicked_O": -1.18, "mean_of_the_atoms_that_hold_it": {"Ga": 1.87}}, "the_slab's_gap_on_these_k_points_eV": 1.99}, "frozen_removal_energy": {"about": "The energy to take the kicked atoms far away with every atom frozen, theirs and the slab's, as single points on the r²SCAN structure. The slab and the free atoms are each neutral, and each the lowest that a few starting spins led to. The other methods start from r²SCAN's electronic states, and only rVV10 has long-range dispersion. Nothing relaxes, so it's more than a desorption energy.", "eV": {"r²SCAN": 6.33, "r²SCAN+rVV10": 6.38, "PBEsol": 6.65, "RPBE": 5.84, "HSE06": 6.22}, "the_methods": "agree that it costs energy", "spread_eV": 0.81, "spread_%_of_r²SCAN's": 12.8, "moments_in_r²SCAN_μB": {"free O": 2, "the slab that is left": 0.0}}, "trials_in_r²SCAN": [{"kick_eV": 7.845, "outcome": "the O turned back", "after_fs": 94, "steps_calculated": 54, "highest_rise_Å": 2.95, "gained_by_changes_of_spin_state_eV": 0.08, "drift_of_the_total_energy_%_of_the_kick": 0.6}, {"kick_eV": 8.276, "outcome": "O leaves", "after_fs": 89, "steps_calculated": 57, "highest_rise_Å": 3.85, "kinetic_energy_along_the_normal_eV": 0.34, "binding_that_remains_eV": 0.11, "spare_eV": 0.17, "gained_by_changes_of_spin_state_eV": 0.05, "drift_of_the_total_energy_%_of_the_kick": 0.7}, {"kick_eV": 9.161, "outcome": "O leaves", "after_fs": 63, "steps_calculated": 47, "highest_rise_Å": 3.84, "kinetic_energy_along_the_normal_eV": 1.57, "binding_that_remains_eV": 0.08, "spare_eV": 1.42, "gained_by_changes_of_spin_state_eV": 0.3, "drift_of_the_total_energy_%_of_the_kick": 0.8}], "the_slowest_flight_that_left": {"about": "In r²SCAN, after the kick of 8.276 eV. The rise, the kinetic energy and the pull are along the normal, for the centre of mass of the kicked atoms with any ligands that hung on them, less any that have broken away. Their moment is that within the PAW spheres, which hold only part of it.", "columns": ["fs", "rise_Å", "kinetic_energy_eV", "the_cell's_potential_energy_eV", "pull_back_eV_per_Å", "moment_μB"], "rows": [[5.54, 0.54, 6.92, 1.36, 4.14, 0.0], [11.92, 1.06, 4.51, 3.54, 4.66, 0.0], [19.72, 1.58, 2.89, 4.76, 2.04, 1.06], [28.7, 2.06, 1.97, 5.38, 1.76, 1.17], [40.56, 2.57, 1.18, 5.88, 1.27, 1.29], [53.91, 3.01, 0.72, 6.27, 0.8, 1.38], [73.04, 3.51, 0.43, 6.57, 0.39, 1.46]], "hardest_pull_eV_per_Å": 4.72, "at_a_rise_of_Å": 0.98, "as_O_comes_clear": {"angle_from_the_normal_deg": 58, "kinetic_energy_of_its_sideways_motion_eV": 0.88, "kinetic_energy_of_the_slab_eV": 0.43, "largest_move_of_an_atom_of_the_slab_Å": 0.48}}, "least_energy_of_a_particle_that_could_give_the_kick": {"about": "By the kinematics of one elastic head-on collision, from the r²SCAN threshold. They hold only for one direct hit from behind the atom, as by an electron that has crossed a thin foil, and aren't thresholds for a plasma's ions.", "an_ion_eV": {"He": 12.6, "Ne": 8.17, "Ar": 9.87, "Kr": 15.0, "Xe": 20.8}, "an_electron_keV": 55.7}, "tests_of_the_method": {"The frozen removal energy in r²SCAN on a shifted 2×2 mesh": {"eV": 6.42, "difference_eV": 0.09, "difference_%": 1.5}, "The frozen removal energy in r²SCAN with harder or semicore PAW files at 600 eV": {"eV": 6.33, "difference_eV": 0.0, "difference_%": 0.0}}, "structure": {"about": "In Å, with atoms counted from 0.", "cell": [[11.595, 0.0, 0.0], [-2.913, 11.854, 0.0], [0.0, 0.0, 23.2]], "symbols": ["Ga", "Ga", "Ga", "Ga", "Ga", "Ga", "Ga", "Ga", "O", "O", "O", "O", "O", "O", "O", "O", "O", "O", "O", "O", "Ga", "Ga", "Ga", "Ga", "Ga", "Ga", "Ga", "Ga", "O", "O", "O", "O", "O", "O", "O", "O", "O", "O", "O", "O", "Ga", "Ga", "Ga", "Ga", "O", "O", "O", "O", "O", "O", "Ga", "Ga", "Ga", "Ga", "O", "O", "O", "O", "O", "Ga", "Ga", "Ga", "Ga", "O", "O", "O", "Ga", "Ga", "Ga", "Ga", "O", "O", "O", "O", "O", "O", "O", "O", "O", "O", "Ga", "Ga", "Ga", "Ga", "O", "O", "O", "O", "O", "O", "Ga", "Ga", "Ga", "Ga", "O", "O", "O", "O", "O", "Ga", "Ga", "Ga", "Ga", "O", "O", "O", "Ga", "Ga", "Ga", "Ga", "O", "O", "O", "O", "O", "O", "O", "O", "O", "O"], "positions": [[2.92, 7.38, 2.366], [8.718, 7.38, 2.366], [-0.049, 4.481, 2.366], [5.748, 4.481, 2.366], [1.456, 10.06, 2.404], [7.253, 10.06, 2.404], [1.415, 1.8, 2.404], [7.212, 1.8, 2.404], [-1.263, 7.878, 2.001], [4.535, 7.878, 2.001], [4.134, 3.983, 2.0], [9.931, 3.983, 2.0], [1.372, 8.219, 2.035], [7.17, 8.219, 2.035], [1.499, 3.641, 2.036], [7.296, 3.641, 2.036], [1.456, 0.069, 2.014], [7.253, 0.069, 2.014], [1.416, 11.791, 2.014], [7.213, 11.791, 2.014], [4.34, 0.983, 3.488], [10.137, 0.983, 3.488], [-1.469, 10.877, 3.488], [4.329, 10.877, 3.488], [3.006, 4.064, 3.47], [8.803, 4.064, 3.47], [-0.135, 7.796, 3.471], [5.663, 7.796, 3.471], [0.068, 2.008, 3.723], [5.866, 2.008, 3.723], [2.803, 9.852, 3.722], [8.6, 9.852, 3.722], [2.818, 2.07, 3.684], [8.616, 2.07, 3.684], [0.053, 9.79, 3.684], [5.85, 9.79, 3.684], [0.099, 5.854, 3.574], [5.896, 5.854, 3.574], [2.772, 6.006, 3.574], [8.57, 6.006, 3.574], [2.857, 6.94, 5.203], [0.017, 4.921, 5.203], [1.515, 9.952, 5.204], [1.353, 1.906, 5.201], [-1.303, 7.763, 5.086], [4.176, 4.099, 5.084], [1.292, 7.968, 5.154], [1.58, 3.893, 5.152], [1.479, -0.026, 5.128], [4.309, 0.031, 5.127], [4.356, 1.058, 6.675], [-1.487, 10.803, 6.677], [3.049, 4.078, 6.639], [-0.18, 7.784, 6.644], [0.143, 1.971, 6.697], [2.785, 2.077, 6.63], [0.084, 9.783, 6.635], [0.047, 5.887, 6.751], [2.829, 5.975, 6.752], [2.869, 6.988, 8.337], [0.002, 4.87, 8.332], [1.43, 9.961, 8.093], [1.437, 1.906, 8.086], [-1.382, 8.015, 8.146], [4.255, 3.841, 8.141], [-1.467, 11.84, 8.203], [3.081, 3.821, 9.69], [-0.026, 11.862, 9.422], [4.338, 5.926, 10.926], [-0.206, 8.036, 9.692], [7.353, 3.804, 8.307], [5.806, 6.038, 9.69], [2.87, 5.815, 9.69], [1.319, 8.06, 8.317], [2.724, 9.893, 6.702], [1.419, 11.881, 8.205], [-0.406, 13.68, 9.691], [4.045, 4.136, 11.218], [0.354, 10.043, 9.691], [4.627, 7.716, 11.22], [8.654, 6.94, 5.203], [5.814, 4.921, 5.203], [7.312, 9.952, 5.204], [7.15, 1.906, 5.201], [4.494, 7.763, 5.086], [9.974, 4.099, 5.084], [7.089, 7.967, 5.154], [7.378, 3.893, 5.152], [7.276, -0.026, 5.128], [10.106, 0.031, 5.127], [10.154, 1.058, 6.675], [4.311, 10.803, 6.677], [8.847, 4.077, 6.639], [5.617, 7.783, 6.644], [5.941, 1.971, 6.697], [8.582, 2.076, 6.63], [5.881, 9.783, 6.635], [5.845, 5.887, 6.751], [8.626, 5.975, 6.752], [8.666, 6.988, 8.337], [5.799, 4.87, 8.332], [7.228, 9.961, 8.093], [7.234, 1.906, 8.086], [4.415, 8.016, 8.146], [10.052, 3.841, 8.141], [4.331, 11.84, 8.203], [8.878, 3.821, 9.69], [5.772, 11.862, 9.422], [10.135, 5.926, 10.926], [5.591, 8.036, 9.692], [13.15, 3.804, 8.307], [11.604, 6.038, 9.69], [8.668, 5.815, 9.689], [7.116, 8.06, 8.317], [8.522, 9.893, 6.702], [7.217, 11.881, 8.205], [5.392, 13.68, 9.691], [9.843, 4.136, 11.218], [6.151, 10.043, 9.691], [10.424, 7.716, 11.22]], "held_atoms": [0, 1, 2, 3, 4, 5, 6, 7, 8, 9, 10, 11, 12, 13, 14, 15, 16, 17, 18, 19, 20, 21, 22, 23, 24, 25, 26, 27, 28, 29, 30, 31, 32, 33, 34, 35, 36, 37, 38, 39], "kicked_atoms": [79], "direction_of_the_kick": [0, 0, 1], "moves_of_over_0.2_Å_by_the_end_of_the_trial_at_8.276_eV": {"Ga 68": [-0.06, -0.04, 0.47], "O 71": [-0.07, 0.21, 0.33], "O 72": [0.06, 0.16, 0.25], "O 79": [0.03, -2.38, 3.85], "Ga 100": [-0.03, 0.14, 0.2]}}, "run_times": ["r²SCAN relaxation in VASP (120 atoms): 1,252 s on 32 vCPUs (AMD EPYC).", "single point in VASP (r²SCAN), 8 runs (119 to 120 atoms): 253 to 1,128 s each on 32 vCPUs (AMD EPYC, Intel Xeon).", "single points of a free atom or molecule in VASP, in several spin states (r²SCAN), 2 runs (1 atoms): 37 to 46 s each on 16 vCPUs (AMD EPYC).", "a leg of a r²SCAN trajectory in VASP, 7 runs (120 atoms): 2,868 to 5,179 s each on 32 vCPUs (AMD EPYC).", "single points in VASP (r²SCAN, r²SCAN+rVV10, PBEsol, RPBE), 2 runs (119 to 120 atoms): 335 to 391 s each on 32 vCPUs (AMD EPYC).", "single points of a free atom or molecule in VASP, in several spin states (r²SCAN, r²SCAN+rVV10, PBEsol, RPBE) (1 atoms): 45 s on 16 vCPUs (AMD EPYC).", "r²SCAN single point in VASP, with Bader's charges by critic2 (120 atoms): 233 s on 32 vCPUs (AMD EPYC).", "single points in VASP (r²SCAN, HSE06), 2 runs (119 to 120 atoms): 1,118 to 1,524 s each on 32 vCPUs (AMD EPYC).", "single points of a free atom or molecule in VASP, in several spin states (r²SCAN, HSE06) (1 atoms): 55 s on 16 vCPUs (AMD EPYC)."]}